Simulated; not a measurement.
{"formula": "NaBi2OsO6", "space_group": "R3", "property": "altermagnetism and spin splitting", "method": {"name": "r²SCAN", "program": "dft", "known_error": "Its classing of a given order agreed with a second analysis for all 137 antiferromagnets in our tests, so it is as sure as the calculated order and structure."}, "notes": ["These values belong to the calculated collinear order, which may well not be the real one, and another order would have others.", "The values leave out spin–orbit coupling.", "The remaining notes are on the crystal's structure and ground state.", "With spin–orbit coupling a gap in r²SCAN is usually too narrow, so it needn't be nearer the real one than the gap without.", "The magnetic orders were compared without spin–orbit coupling, which is strong on Os, and can change which is lowest.", "r²SCAN can choose the wrong magnetic order, or give one to a crystal that really has none."], "caution": "The crystal's structure or ground state is in some doubt; see the notes after the results.", "values": {"is_altermagnet": false, "largest_spin_moment_within_a_sphere_μB": 1.31}, "structure": {"cell": {"a": 5.753, "c": 14.374}, "sites": [["Na", "3a", 0, 0, 0], ["Bi", "3a", 0, 0, 0.2203], ["Bi", "3a", 0, 0, 0.7253], ["Os", "3a", 0, 0, 0.5137], ["O", "9b", 0.0337, 0.7558, 0.6023], ["O", "9b", 0.0791, 0.3419, 0.1119]], "relaxed_in": "r²SCAN", "starting_structure": "a calculated one from the Alexandria database"}, "ground_state": {"method": "r²SCAN", "program": "dft", "energy_above_hull_meV_per_atom": 35, "magnetic_order": "antiferromagnetic"}, "notes_on_the_results": {"notes": ["In the calculated order, spins are opposed in 2/3 of the Os–Os pairs at 5.75 Å and in 2/3 at 5.83 Å. The real crystal's pattern can be another.", "It isn't an altermagnet, since a translation takes one spin's atoms to the other's, which makes the two spins' bands the same at every k-point. None of the orders that were searched is one.", "The remaining notes are on the crystal's structure and ground state.", "In its magnetic order, a distortion strains the crystal by up to 0.3% and shifts atoms by up to 0.02 Å, which is averaged out in the structure that is given.", "Without a U, the gap in r²SCAN of a compound with moments on an open d shell can be several times too narrow."]}}